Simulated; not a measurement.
{"formula": "Rb2MoO4", "space_group": "Pnma", "property": "infrared spectrum", "method": {"name": "r²SCAN, from the harmonic vibrations at Γ and the Born charges", "program": "dft", "known_error": "In our tests of r²SCAN on 200 measured infrared and Raman lines of 41 crystals, half of the frequencies were within 1.6% and nine in ten within 7%, soft ones worst, but no intensity was compared with a measurement."}, "notes": ["By symmetry, the optical modes are 13Ag + 8B1g + 13B2g + 8B3g, seen in Raman spectra alone; 12B1u + 7B2u + 12B3u, seen in infrared spectra alone; and 8Au, seen in neither.", "Only a few kinds of bond are examined in naming a mode's motion, so it may also stretch others.", "The lines are at their harmonic, transverse frequencies, and a negative one is imaginary. Stability away from Γ wasn't calculated. Intensities are areas, averaged over directions and for a mole of the formula as it's written. A relative one has the largest as 100, and is null where symmetry forbids the line. Brackets give the direction of the field that is absorbed. Only the main shares of the kinetic energy are given.", "The remaining notes are on the crystal's structure and ground state.", "A real form can lie above another if it is made at high pressure or temperature. DFT can also misrank two forms, as r²SCAN puts rutile above anatase, and hcp Co above bcc.", "In a wide-gap oxide of Ti, V, Nb, Ta, Mo or W, the gap in r²SCAN is typically 0 to 15% below the measured edge of absorption, by our tests."], "caution": "Some of these results are doubtful; see the notes after them.", "structure": {"cell": {"a": 8.115, "b": 6.341, "c": 11.11}, "sites": [["Rb", "4c", 0.0006, 0.25, 0.2078], ["Rb", "4c", 0.3364, 0.25, 0.925], ["Mo", "4c", 0.282, 0.25, 0.5806], ["O", "4c", 0.1892, 0.25, 0.4357], ["O", "4c", 0.4985, 0.25, 0.5678], ["O", "8d", 0.2154, 0.0222, 0.6586]], "relaxed_in": "r²SCAN", "starting_structure": "a calculated one from the Materials Project"}, "values": {"infrared_active_lines": 31, "strongest_line_cm-1": null, "as_calculated_for_the_unstable_structure": {"strongest_line_cm-1": 845, "its_intensity_km_per_mol": 771, "total_intensity_km_per_mol": 2603, "highest_polar_longitudinal_frequency_cm-1": 919, "lines": [{"frequency_cm-1": -27, "symmetry": "B3g", "relative_intensity": null, "raman_active": true, "kinetic_energy": "O 95%", "motion": "turns MoO₄ groups"}, {"frequency_cm-1": -27, "symmetry": "Au", "relative_intensity": null, "raman_active": false, "kinetic_energy": "O 48%, Rb 41%"}, {"frequency_cm-1": -13, "symmetry": "B2u (∥ b)", "relative_intensity": 0, "raman_active": false, "kinetic_energy": "O 95%", "motion": "turns MoO₄ groups"}, {"frequency_cm-1": 22, "symmetry": "B1g", "relative_intensity": null, "raman_active": true, "kinetic_energy": "O 45%, Rb 33%, Mo 23%"}, {"frequency_cm-1": 30, "symmetry": "Ag", "relative_intensity": null, "raman_active": true, "kinetic_energy": "O 44%, Rb 41%, Mo 16%"}, {"frequency_cm-1": 38, "symmetry": "B3g", "relative_intensity": null, "raman_active": true, "kinetic_energy": "Rb 60%, O 34%"}, {"frequency_cm-1": 42, "symmetry": "Au", "relative_intensity": null, "raman_active": false, "kinetic_energy": "Rb 50%, O 43%"}, {"frequency_cm-1": 44, "symmetry": "B1u (∥ c)", "relative_intensity": 1, "raman_active": false, "kinetic_energy": "Rb 57%, Mo 26%, O 18%"}, {"frequency_cm-1": 47, "symmetry": "B2g", "relative_intensity": null, "raman_active": true, "kinetic_energy": "Rb 90%"}, {"frequency_cm-1": 53, "symmetry": "Ag", "relative_intensity": null, "raman_active": true, "kinetic_energy": "Rb 89%"}, {"frequency_cm-1": 53, "symmetry": "B1g", "relative_intensity": null, "raman_active": true, "kinetic_energy": "Rb 72%, O 25%"}, {"frequency_cm-1": 54, "symmetry": "B3u (∥ a)", "relative_intensity": 0, "raman_active": false, "kinetic_energy": "Rb 95%"}, {"frequency_cm-1": 57, "symmetry": "Ag", "relative_intensity": null, "raman_active": true, "kinetic_energy": "Rb 44%, Mo 36%, O 20%", "motion": "shifts MoO₄ groups"}, {"frequency_cm-1": 57, "symmetry": "B3g", "relative_intensity": null, "raman_active": true, "kinetic_energy": "Rb 72%"}, {"frequency_cm-1": 57, "symmetry": "B1u (∥ c)", "relative_intensity": 2, "raman_active": false, "kinetic_energy": "Rb 70%, Mo 16%"}, {"frequency_cm-1": 60, "symmetry": "B2u (∥ b)", "relative_intensity": 0, "raman_active": false, "kinetic_energy": "Rb 68%, O 30%"}, {"frequency_cm-1": 67, "symmetry": "B1g", "relative_intensity": null, "raman_active": true, "kinetic_energy": "O 58%, Rb 37%", "motion": "turns MoO₄ groups"}, {"frequency_cm-1": 69, "symmetry": "B2g", "relative_intensity": null, "raman_active": true, "kinetic_energy": "Mo 39%, Rb 38%, O 23%", "motion": "shifts MoO₄ groups"}, {"frequency_cm-1": 75, "symmetry": "B2u (∥ b)", "relative_intensity": 6, "raman_active": false, "kinetic_energy": "O 57%, Rb 30%"}, {"frequency_cm-1": 75, "symmetry": "Au", "relative_intensity": null, "raman_active": false, "kinetic_energy": "Rb 48%, O 27%, Mo 25%"}, {"frequency_cm-1": 75, "symmetry": "B2g", "relative_intensity": null, "raman_active": true, "kinetic_energy": "Rb 60%, Mo 27%"}, {"frequency_cm-1": 77, "symmetry": "Ag", "relative_intensity": null, "raman_active": true, "kinetic_energy": "Rb 79%"}, {"frequency_cm-1": 79, "symmetry": "B3u (∥ a)", "relative_intensity": 0, "raman_active": false, "kinetic_energy": "Rb 62%, O 22%, Mo 16%"}, {"frequency_cm-1": 80, "symmetry": "B3g", "relative_intensity": null, "raman_active": true, "kinetic_energy": "Mo 38%, Rb 32%, O 30%", "motion": "shifts MoO₄ groups"}, {"frequency_cm-1": 80, "symmetry": "Au", "relative_intensity": null, "raman_active": false, "kinetic_energy": "O 74%, Rb 18%", "motion": "turns MoO₄ groups"}, {"frequency_cm-1": 86, "symmetry": "B3u (∥ a)", "relative_intensity": 0, "raman_active": false, "kinetic_energy": "Rb 81%, O 15%"}, {"frequency_cm-1": 89, "symmetry": "B1u (∥ c)", "relative_intensity": 0, "raman_active": false, "kinetic_energy": "O 90%", "motion": "turns MoO₄ groups"}, {"frequency_cm-1": 91, "symmetry": "Ag", "relative_intensity": null, "raman_active": true, "kinetic_energy": "Rb 60%, Mo 23%, O 17%"}, {"frequency_cm-1": 93, "symmetry": "B1g", "relative_intensity": null, "raman_active": true, "kinetic_energy": "Rb 39%, O 33%, Mo 29%"}, {"frequency_cm-1": 97, "symmetry": "B2g", "relative_intensity": null, "raman_active": true, "kinetic_energy": "O 78%, Rb 16%", "motion": "turns MoO₄ groups"}, {"frequency_cm-1": 100, "symmetry": "B3u (∥ a)", "relative_intensity": 0, "raman_active": false, "kinetic_energy": "Mo 36%, O 33%, Rb 31%", "motion": "shifts MoO₄ groups"}, {"frequency_cm-1": 101, "symmetry": "B2g", "relative_intensity": null, "raman_active": true, "kinetic_energy": "Rb 82%"}, {"frequency_cm-1": 101, "symmetry": "Au", "relative_intensity": null, "raman_active": false, "kinetic_energy": "O 52%, Rb 43%"}, {"frequency_cm-1": 105, "symmetry": "B1u (∥ c)", "relative_intensity": 7, "raman_active": false, "kinetic_energy": "Rb 68%, Mo 17%, O 15%"}, {"frequency_cm-1": 106, "symmetry": "B3u (∥ a)", "relative_intensity": 0, "raman_active": false, "kinetic_energy": "O 60%, Rb 34%", "motion": "turns MoO₄ groups"}, {"frequency_cm-1": 106, "symmetry": "B2u (∥ b)", "relative_intensity": 5, "raman_active": false, "kinetic_energy": "Rb 45%, O 44%"}, {"frequency_cm-1": 108, "symmetry": "Ag", "relative_intensity": null, "raman_active": true, "kinetic_energy": "O 57%, Rb 36%"}, {"frequency_cm-1": 110, "symmetry": "B1u (∥ c)", "relative_intensity": 0, "raman_active": false, "kinetic_energy": "Rb 96%"}, {"frequency_cm-1": 115, "symmetry": "B3g", "relative_intensity": null, "raman_active": true, "kinetic_energy": "O 67%, Rb 31%", "motion": "turns MoO₄ groups"}, {"frequency_cm-1": 115, "symmetry": "B2g", "relative_intensity": null, "raman_active": true, "kinetic_energy": "Rb 67%, Mo 19%"}, {"frequency_cm-1": 116, "symmetry": "B1g", "relative_intensity": null, "raman_active": true, "kinetic_energy": "O 81%, Rb 19%", "motion": "turns MoO₄ groups"}, {"frequency_cm-1": 118, "symmetry": "B2g", "relative_intensity": null, "raman_active": true, "kinetic_energy": "Rb 47%, O 27%, Mo 26%"}, {"frequency_cm-1": 119, "symmetry": "B1u (∥ c)", "relative_intensity": 0, "raman_active": false, "kinetic_energy": "Rb 49%, O 26%, Mo 24%"}, {"frequency_cm-1": 121, "symmetry": "Ag", "relative_intensity": null, "raman_active": true, "kinetic_energy": "Rb 52%, Mo 27%, O 21%"}, {"frequency_cm-1": 122, "symmetry": "B3u (∥ a)", "relative_intensity": 10, "raman_active": false, "kinetic_energy": "Rb 45%, Mo 28%, O 27%"}, {"frequency_cm-1": 301, "symmetry": "B2u (∥ b)", "relative_intensity": 0, "raman_active": false, "kinetic_energy": "O 95%", "motion": "bends MoO₄ groups"}, {"frequency_cm-1": 302, "symmetry": "Au", "relative_intensity": null, "raman_active": false, "kinetic_energy": "O 99%", "motion": "bends MoO₄ groups"}, {"frequency_cm-1": 305, "symmetry": "Ag", "relative_intensity": null, "raman_active": true, "kinetic_energy": "O 98%", "motion": "bends MoO₄ groups"}, {"frequency_cm-1": 308, "symmetry": "B3u (∥ a)", "relative_intensity": 0, "raman_active": false, "kinetic_energy": "O 99%", "motion": "bends MoO₄ groups"}, {"frequency_cm-1": 309, "symmetry": "B1g", "relative_intensity": null, "raman_active": true, "kinetic_energy": "O 99%", "motion": "bends MoO₄ groups"}, {"frequency_cm-1": 313, "symmetry": "B2g", "relative_intensity": null, "raman_active": true, "kinetic_energy": "O 96%", "motion": "bends MoO₄ groups"}, {"frequency_cm-1": 313, "symmetry": "Au", "relative_intensity": null, "raman_active": false, "kinetic_energy": "O 78%, Mo 22%", "motion": "bends MoO₄ groups"}, {"frequency_cm-1": 314, "symmetry": "B3g", "relative_intensity": null, "raman_active": true, "kinetic_energy": "O 100%", "motion": "bends MoO₄ groups"}, {"frequency_cm-1": 316, "symmetry": "B1u (∥ c)", "relative_intensity": 2, "raman_active": false, "kinetic_energy": "O 90%", "motion": "bends MoO₄ groups"}, {"frequency_cm-1": 318, "symmetry": "B2u (∥ b)", "relative_intensity": 4, "raman_active": false, "kinetic_energy": "O 81%, Mo 18%", "motion": "bends MoO₄ groups"}, {"frequency_cm-1": 323, "symmetry": "B1u (∥ c)", "relative_intensity": 3, "raman_active": false, "kinetic_energy": "O 84%, Mo 16%", "motion": "bends MoO₄ groups"}, {"frequency_cm-1": 324, "symmetry": "B3u (∥ a)", "relative_intensity": 0, "raman_active": false, "kinetic_energy": "O 80%, Mo 19%", "motion": "bends MoO₄ groups"}, {"frequency_cm-1": 325, "symmetry": "Ag", "relative_intensity": null, "raman_active": true, "kinetic_energy": "O 81%, Mo 18%", "motion": "bends MoO₄ groups"}, {"frequency_cm-1": 327, "symmetry": "B2g", "relative_intensity": null, "raman_active": true, "kinetic_energy": "O 84%, Mo 15%", "motion": "bends MoO₄ groups"}, {"frequency_cm-1": 330, "symmetry": "B1g", "relative_intensity": null, "raman_active": true, "kinetic_energy": "O 81%, Mo 18%", "motion": "bends MoO₄ groups"}, {"frequency_cm-1": 335, "symmetry": "B3g", "relative_intensity": null, "raman_active": true, "kinetic_energy": "O 81%, Mo 19%", "motion": "bends MoO₄ groups"}, {"frequency_cm-1": 342, "symmetry": "B3u (∥ a)", "relative_intensity": 6, "raman_active": false, "kinetic_energy": "O 81%, Mo 18%", "motion": "bends MoO₄ groups"}, {"frequency_cm-1": 342, "symmetry": "Ag", "relative_intensity": null, "raman_active": true, "kinetic_energy": "O 82%, Mo 17%", "motion": "bends MoO₄ groups"}, {"frequency_cm-1": 348, "symmetry": "B1u (∥ c)", "relative_intensity": 0, "raman_active": false, "kinetic_energy": "O 83%, Mo 17%", "motion": "bends MoO₄ groups"}, {"frequency_cm-1": 349, "symmetry": "B2g", "relative_intensity": null, "raman_active": true, "kinetic_energy": "O 84%, Mo 15%", "motion": "bends MoO₄ groups"}, {"frequency_cm-1": 828, "symmetry": "Ag", "relative_intensity": null, "raman_active": true, "kinetic_energy": "O 79%, Mo 21%", "motion": "stretches Mo–O antisymmetrically"}, {"frequency_cm-1": 833, "symmetry": "B1u (∥ c)", "relative_intensity": 78, "raman_active": false, "kinetic_energy": "O 80%, Mo 20%", "motion": "stretches Mo–O antisymmetrically"}, {"frequency_cm-1": 838, "symmetry": "B3g", "relative_intensity": null, "raman_active": true, "kinetic_energy": "O 79%, Mo 21%", "motion": "stretches Mo–O antisymmetrically"}, {"frequency_cm-1": 838, "symmetry": "Au", "relative_intensity": null, "raman_active": false, "kinetic_energy": "O 79%, Mo 21%", "motion": "stretches Mo–O antisymmetrically"}, {"frequency_cm-1": 838, "symmetry": "B2u (∥ b)", "relative_intensity": 98, "raman_active": false, "kinetic_energy": "O 79%, Mo 21%", "motion": "stretches Mo–O antisymmetrically"}, {"frequency_cm-1": 840, "symmetry": "B1g", "relative_intensity": null, "raman_active": true, "kinetic_energy": "O 79%, Mo 21%", "motion": "stretches Mo–O antisymmetrically"}, {"frequency_cm-1": 841, "symmetry": "B2g", "relative_intensity": null, "raman_active": true, "kinetic_energy": "O 79%, Mo 21%", "motion": "stretches Mo–O antisymmetrically"}, {"frequency_cm-1": 845, "symmetry": "B3u (∥ a)", "relative_intensity": 100, "raman_active": false, "kinetic_energy": "O 80%, Mo 20%", "motion": "stretches Mo–O antisymmetrically"}, {"frequency_cm-1": 859, "symmetry": "Ag", "relative_intensity": null, "raman_active": true, "kinetic_energy": "O 79%, Mo 21%", "motion": "stretches Mo–O antisymmetrically"}, {"frequency_cm-1": 863, "symmetry": "B1u (∥ c)", "relative_intensity": 8, "raman_active": false, "kinetic_energy": "O 80%, Mo 20%", "motion": "stretches Mo–O antisymmetrically"}, {"frequency_cm-1": 875, "symmetry": "B2g", "relative_intensity": null, "raman_active": true, "kinetic_energy": "O 79%, Mo 21%", "motion": "stretches Mo–O antisymmetrically"}, {"frequency_cm-1": 886, "symmetry": "B3u (∥ a)", "relative_intensity": 2, "raman_active": false, "kinetic_energy": "O 81%, Mo 19%", "motion": "stretches Mo–O antisymmetrically"}, {"frequency_cm-1": 912, "symmetry": "Ag", "relative_intensity": null, "raman_active": true, "kinetic_energy": "O 100%", "motion": "stretches Mo–O symmetrically"}, {"frequency_cm-1": 912, "symmetry": "B2g", "relative_intensity": null, "raman_active": true, "kinetic_energy": "O 100%", "motion": "stretches Mo–O symmetrically"}, {"frequency_cm-1": 914, "symmetry": "B1u (∥ c)", "relative_intensity": 0, "raman_active": false, "kinetic_energy": "O 99%", "motion": "stretches Mo–O symmetrically"}, {"frequency_cm-1": 914, "symmetry": "B3u (∥ a)", "relative_intensity": 1, "raman_active": false, "kinetic_energy": "O 99%", "motion": "stretches Mo–O symmetrically"}]}}, "ground_state": {"method": "r²SCAN", "program": "dft", "energy_above_hull_meV_per_atom": 7, "magnetic_order": "none"}, "notes_on_the_results": {"notes": ["The second strongest line, at 838 cm⁻¹, is 98% as strong as the strongest, so a small error could make them change places. No line or strength counts as a value, since the structure is unstable.", "The Born charges, as means over directions and each element's atoms, are 1.29 for Rb, 3.27 for Mo and −1.46 for O. A line's dipole needn't follow from the mean Born charges, since their principal values run from −2.83 to −0.73 for O.", "An imaginary frequency means that in r²SCAN the crystal would distort along that vibration. Moving the atoms along the vibration at 27i cm⁻¹ would lower the space group to P2_12_12_1.", "The remaining notes are on the crystal's structure and ground state.", "The crystal lies 7 meV per atom above another structure of this formula, a measured one (COD 2107023) in space group C2/m."]}, "run_times": {"this_property": ["r²SCAN DFPT Γ-point phonons, permittivity and Born charges with their ground state (28 atoms, 18 k-points, further k-points of its own for the field's response): 2.5 min on 4 vCPUs (AMD EPYC 9R45)."]}}